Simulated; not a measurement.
{"formula": "Li6CuF12", "space_group": "R-3", "property": "relaxed structure and formation energy", "method": {"name": "r²SCAN", "program": "dft", "known_error": "On oxides and halides in our tests, it missed measured formation enthalpies by 0.07 eV per atom and volumes by 1% on average. Its competing phases and elements may have used any of our builds. Put on one zero, their energies agreed within 0.13 meV per atom in nine of ten, but about one magnetic run in fifty ended in another state."}, "notes": ["A learned potential took the relaxation's first steps, and DFT finished it. No distortion of lower symmetry was looked for, except any that an order of spins or orbitals brings, so the crystal may be unstable against one.", "The hull is built from a list of measured and predicted phases of these elements, in the same method. Most of those were relaxed by a learned potential and then loosely by DFT, which in a few left the potential's cell as it was.", "In our tests the cohesive energies of 22 transition metals missed by 0.4 eV per atom on average, and a compound carries its elements' errors in proportion.", "The states at the Fermi level are averaged over about 0.1 eV.", "A label such as F1 counts that element's sites, in the structure's order.", "The formation energy is relative to bcc Li, fcc Cu and F₂ molecules.", "Our list of phases has no other structure of this formula, so none was compared.", "Without a U, r²SCAN can turn an insulating oxide or halide with moments into a metal.", "r²SCAN can give a metal moments that are too large, or that the real one lacks, and can choose the wrong order."], "values": {"formation_energy_eV_per_atom": -2.267, "energy_above_hull_meV_per_atom": 112, "cohesive_energy_eV_per_atom": 3.52, "band_gap_eV": 0.0, "states_at_fermi_level_per_eV_per_atom": 0.59, "unenhanced_sommerfeld_coefficient_mJ_per_K2_per_mol_of_atoms": 1.39, "density_g_per_cm3": 2.93, "volume_Å3_per_atom": 9.93, "magnetic_order": "ferromagnetic", "kind_of_order_is_decided_in_this_method": true, "net_moment_μB_per_formula_unit": 1.0, "dimensions_of_bonding": 3, "is_polar": false, "nearest_neighbours_Å": {"Cu–F": 1.78, "Li–F": 1.91}, "neighbours": {"Li": "6 F at 1.91 to 2.28 Å", "Cu": "6 F at 1.78 Å [CuF₆ octahedron]", "F1": "1 Cu at 1.78 Å and 2 Li at 2.12 and 2.28 Å", "F2": "4 Li at 1.91 to 2.00 Å"}, "shortest_distances_of_other_pairs_Å": {"Li–Li": 2.87, "Li–Cu": 3.39}, "lowest_mixture_of_other_formulas": [{"formula": "Li3CuF6", "space_group": "R3", "share_of_atoms": 0.526, "formation_energy_eV_per_atom": -2.603, "structure_is_from": "our own calculations"}, {"formula": "LiF", "space_group": "Fm-3m", "share_of_atoms": 0.316, "formation_energy_eV_per_atom": -3.171, "structure_is_from": "the Materials Project"}, {"formula": "F2", "space_group": "C2/c", "share_of_atoms": 0.158, "formation_energy_eV_per_atom": -0.048, "structure_is_from": "the Materials Project"}], "energy_above_that_mixture_meV_per_atom": 112}, "structure": {"cell": {"a": 8.694, "c": 8.649}, "sites": [["Li", "18f", 0.0158, 0.2339, 0.6249], ["Cu", "3a", 0, 0, 0], ["F", "18f", -0.0016, 0.8318, 0.1184], ["F", "18f", 0.0141, 0.2184, 0.3941]], "relaxed_in": "r²SCAN", "before_relaxation": {"source": "a calculated one from the Alexandria database", "space_group": "R-3", "cell": {"a": 8.899, "c": 8.783}, "sites": [["Li", "18f", 0.0189, 0.2365, 0.6261], ["Cu", "3a", 0, 0, 0], ["F", "18f", 0.0041, 0.834, 0.1194], ["F", "18f", 0.0171, 0.2229, 0.3958]]}}, "notes_on_the_results": {"notes": ["Through its 6 F, Li shares edges with 5 Li, and corners with 4 Li (Li–F–Li 126°) and 2 Cu. Through its 6 F, Cu shares corners with 12 Li.", "Its Fermi level lies about 0.1 eV below a gap of about 0.3 eV, with 1 hole between them for every 19 atoms."]}, "run_times": {"relaxation_and_ground_state": ["The learned potential PET-MAD, first guess at the structure, which DFT may not use (19 atoms): 14 s on 4 vCPUs (AMD EPYC).", "r²SCAN single point, 2 runs (19 atoms): 12 s (5×5×5 k-mesh, light settings) and 15 s (54 k-points, spin-polarised) on 4 vCPUs (Intel Xeon).", "r²SCAN single point, 9 runs (spin-polarised): from 6 s to 28 s (both of those: 19 atoms, 5×5×5 k-mesh, light settings) on 16 vCPUs (Intel Xeon), summing to 2.2 min.", "r²SCAN relaxation, 2 runs (19 atoms, 250 k-points, spin-polarised): 32 s (7 steps) and 62 s (2 steps) on 16 vCPUs (Intel Xeon).", "r²SCAN single point with band energies, 2 runs (19 atoms, 540 k-points, spin-polarised): 25 s (bands at 222 k-points) and 25 s (bands at 61 k-points) on 16 vCPUs (Intel Xeon).", "Together these used 76 vCPU-minutes."]}}